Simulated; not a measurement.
{"formula": "AgMnSe2", "space_group": "R3m", "property": "magnetic ground state among collinear orders", "method": {"name": "r²SCAN", "program": "dft", "known_error": "On metals of V to Ni other than oxides and halides in our tests, it told rightly whether a magnet has a net moment or is an antiferromagnet in 82 of 96, made strong magnets' net moments 14% too large on average, and gave moments to 13 of 22 that have no magnetic order. Its competing phases and elements may have used any of our builds. Put on one zero, their energies agreed within 0.13 meV per atom in nine of ten, but about one magnetic run in fifty ended in another state."}, "notes": ["The moments are spins alone, and a site's is that within a sphere whose radius is about 0.4 of its atom's shortest bond.", "A label such as Se1 counts that element's sites, in the structure's order.", "The polarisation is averaged over about 0.1 eV.", "Without a U, r²SCAN can turn an insulating sulfide or selenide with moments into a metal, as r²SCAN did GaV₄S₈ in our tests, though most such metals had no gap in HSE06 either.", "r²SCAN can give a metal moments that are too large, or that the real one lacks, and can choose the wrong order."], "caution": "Some of these results are doubtful; see the notes after them.", "values": {"magnetic_order": "ferromagnetic", "kind_of_order_is_decided_in_this_method": true, "net_moment_μB_per_formula_unit": 4.0, "magnetisation_T": 0.53, "site_moments_μB": {"Mn": 3.98, "Se1": -0.09, "Se2": -0.11}, "spin_polarisation_at_fermi_level_percent": 100, "whole_band_gap_of_the_insulating_spin_eV": 1.32, "list_of_orders": [{"order": "parallel spins", "energy_meV_per_magnetic_atom": 0}, {"order": "spins opposed in none of the Mn–Mn pairs at 3.78 Å, none at 6.56 Å and all at 7.37 Å", "energy_meV_per_magnetic_atom": 36}, {"order": "spins opposed in 2/3 of the Mn–Mn pairs at 3.78 Å, 2/3 at 6.56 Å and 2/3 at 7.37 Å", "energy_meV_per_magnetic_atom": 50}, {"order": "spins opposed in 2/3 of the Mn–Mn pairs at 3.78 Å, 2/3 at 6.56 Å and 1/3 at 7.37 Å", "energy_meV_per_magnetic_atom": 66}]}, "structure": {"cell": {"a": 3.787, "c": 21.099}, "sites": [["Ag", "3a", 0, 0, 0], ["Mn", "3a", 0, 0, 0.1501], ["Se", "3a", 0, 0, 0.4128], ["Se", "3a", 0, 0, 0.8803]], "relaxed_in": "r²SCAN", "starting_structure": "a calculated one from the Alexandria database"}, "ground_state": {"method": "r²SCAN", "program": "dft", "energy_above_hull_meV_per_atom": 30}, "notes_on_the_results": {"notes": ["By their coarse meshes of k-points, the list's energies can be several meV off.", "This is the lowest state found from six collinear starts. The list's distances and energies, per Mn, are from rougher runs with fewer k-points, on the structure relaxed from parallel spins. With the two compared states relaxed and with the full k-points, the best other state lies 40 meV per Mn higher. The list leaves out further states, from +88 up.", "The Mn ions lie on a symmetry axis and, by a rough count from the net moment, may have their d level partly filled, and no run started from a Jahn–Teller distortion that alternates from ion to ion. So r²SCAN could have missed a gap that needs such a distortion, or an order of the orbitals or charges.", "It is a half-metal, with its gap in the minority spin."]}}